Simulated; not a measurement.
{"formula": "BaFe2Cl8", "space_group": "C2/c", "property": "Bader charges", "method": {"name": "r²SCAN+U+rVV10 (U = 2.5 eV on Fe), with Bader's analysis of the density", "program": "our DFT code", "known_error": "In our tests on over 100 crystals, our DFT code's and VASP's mean charges of an element differed by 0.01 e in the median, and by about 0.3 e at most, in perchlorates, where our DFT code's match a calculation with all the electrons."}, "notes": ["A Bader charge is not an oxidation state: in a salt it's usually smaller, and in an alloy it also counts how the atoms share the space.", "Our own script averages the atoms' charges, and gives any maximum of the density on a bond between two like atoms of a non-metal or metalloid to those atoms.", "The remaining notes are on the crystal's structure and ground state.", "In our tests on five chlorides and bromides, the gap in r²SCAN with a U was up to 1.5 eV too narrow.", "r²SCAN+U+rVV10 can choose the wrong magnetic order, or give one to a crystal that really has none."], "caution": "The crystal's structure or ground state is in some doubt; see the notes after the results.", "structure": {"cell": {"a": 19.551, "b": 7.243, "c": 12.785, "beta": 133.29}, "sites": [["Ba", "4e", 0, 0.134, 0.25], ["Fe", "8f", 0.1008, 0.2827, 0.6853], ["Cl", "8f", 0.0487, 0.2006, 0.9562], ["Cl", "8f", 0.1256, 0.4408, 0.2782], ["Cl", "8f", 0.1444, 0.2844, 0.5656], ["Cl", "8f", 0.18, 0.0694, 0.8545]], "relaxed_in": "r²SCAN+U+rVV10 (U = 2.5 eV on Fe)", "starting_structure": "a calculated one from the Alexandria database"}, "values": {"mean_charges_e": {"Ba": 1.63, "Fe": 1.62, "Cl": -0.61}, "mean_basin_volumes_Å3": {"Ba": 26.2, "Fe": 11.2, "Cl": 33.9}}, "ground_state": {"method": "r²SCAN+U+rVV10", "program": "our DFT code", "energy_above_hull_meV_per_atom": 37, "magnetic_order": "antiferromagnetic"}, "notes_on_the_results": {"notes": ["The basins leave out 3% of the cell, where the density is under 0.001 electrons per bohr³.", "The remaining notes are on the crystal's structure and ground state.", "The crystal's relaxation moved far from the starting structure."]}, "run_times": {"this_property": ["Our DFT code, r²SCAN+U+rVV10 single point with Bader charges (22 atoms, 60 k-points, spin-polarised): 1.9 min on 16 vCPUs (Intel Xeon)."]}}